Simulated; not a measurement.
{"formula": "CoSb2F8", "space_group": "C2/m", "property": "Mössbauer parameters", "of": {"nucleus": "121Sb"}, "method": {"name": "r²SCAN+rVV10", "program": "dft", "known_error": "In our tests its isomer shifts missed 16 measured ones by 0.5 mm/s on average, and its quadrupole couplings missed 83 measured ones of various elements, three of them Sb's, by 10% in the median."}, "notes": ["The parameters are for atoms at rest. Velocities are for the γ ray of 37.13 keV. They are calculated without the U, on the structure and in the magnetic order that r²SCAN+U+rVV10 gave. The coupling is eQVzz, for the ground level's tabulated quadrupole moment Q of −543 mb (Stone, IAEA, INDC(NDS)-0833, 2021).", "The hyperfine field rests on the calculated magnetic order, leaves out its orbital and dipolar parts, and isn't given as a value. At Sb in Pd₂MnSb it was 15% too large (Phys. Rev. C 13, OSTI 7362589).", "The isomer shift is against InSb, from the density at the nucleus by a straight line that is fitted to the measured shifts of 16 sites. In our tests that line put InSb itself at +0.47 mm/s, and not at zero. How well it ranks similar crystals hasn't been tested.", "Spin–orbit coupling is left out, which can move the gradients at and beside Sb. In our tests it moved some heavy elements' by next to nothing, and Bi's in Bi₂Se₃ by over half.", "The gradients are those of the magnetic state, whose order, uneven filling of the orbitals or slight distortion can give a site a gradient or an asymmetry that the structure's symmetry forbids.", "The remaining notes are on the crystal's structure and ground state.", "In our tests on five chlorides and bromides, the gap in r²SCAN with a U was up to 1.5 eV too narrow. We have tested no fluoride, whose gap may be several eV too narrow.", "r²SCAN+U+rVV10 can choose the wrong magnetic order, or give one to a crystal that really has none."], "caution": "The crystal's structure or ground state is in some doubt; see the notes after the results.", "values": {"sites": {"Sb": {"isomer_shift_mm_per_s": -6.21, "quadrupole_coupling_mm_per_s": 15.82, "Vzz_1e21_V_per_m2": -36.1, "asymmetry": 0.42, "Vzz_axis": "at 39° to its shortest bond (to F)", "contact_hyperfine_field_T": null}}}, "structure": {"cell": {"a": 14.966, "b": 5.107, "c": 4.907, "beta": 102.97}, "sites": [["Co", "2a", 0, 0, 0], ["Sb", "4i", 0.1806, 0, 0.7456], ["F", "4i", 0.0762, 0, 0.3829], ["F", "4i", 0.2449, 0, 0.169], ["F", "8j", 0.0957, 0.242, 0.8735]], "relaxed_in": "r²SCAN+U+rVV10 (U = 2.3 eV on Co)", "starting_structure": "a calculated one from the Alexandria database"}, "ground_state": {"method": "r²SCAN+U+rVV10", "program": "dft", "energy_above_hull_meV_per_atom": 108, "magnetic_order": "ferromagnetic", "kind_of_order_is_decided_in_this_method": false}, "notes_on_the_results": {"notes": ["At Sb the calculation gives a contact hyperfine field of −0.4 T, counted as positive along the crystal's net spin moment.", "By Löwdin's projections, Sb's valence shell holds 1.78 s and 1.51 p electrons, of which the p orbital along the axis of Vzz holds 0.68 electrons, and the two across it 0.41 each on average. These counts move charge from anions to cations, so they compare only between sites with like neighbours, and to about 0.03 electron. In our tests such counts followed large changes of a gradient, but not always those of about 10%. In a few test crystals an s electron was worth about −19 mm/s of shift, and a p electron +1.", "The remaining notes are on the crystal's structure and ground state.", "The magnetic order is undecided, since the lowest states are too close to rank with confidence.", "The gap depends on the order: in r²SCAN+U+rVV10 and on the same k-points, another state, with opposed spins and no net moment, has a gap that is 0.15 eV wider.", "The electrons with a U may settle in several states, and this is the lowest that a search found in this cell."]}, "run_times": {"this_property": ["r²SCAN+rVV10 single point (11 atoms, 60 k-points, spin-polarised): 34 s on 4 vCPUs (AMD EPYC).", "r²SCAN+rVV10 single point, 2 runs (11 atoms, 224 k-points, spin-polarised): 26 s each on 16 vCPUs (AMD EPYC).", "r²SCAN+rVV10 single point with electric field gradients (11 atoms, 224 k-points, spin-polarised): 23 s on 16 vCPUs (AMD EPYC).", "Together these used 22 vCPU-minutes."]}}